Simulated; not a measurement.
{"subject": "A step of wet etching: the Si–N bond of Si(CH₃)(OH)₂–NHSiH₃, attacked in water by HF with HCl, with 3 further water molecules", "context": "The cluster is a free molecule that stands for one site of SiCN, with no lattice to hold it. The etchant is met in HF–HCl cleans. Clusters and etchants are crossed systematically, so this needn't be a workable etch, and one step's rate isn't a film's etch rate.", "cluster_smiles": "C[Si:1](O)(O)[NH:2][SiH3]", "etchant_smiles": "[FH:3].Cl", "numbered_atoms": "1 is the centre, 2 leaves it, and 3 or an atom like it attacks. Protons on N, O, S and halogens are free to move, so the names are of the starting forms.", "total_charge": 0, "method": {"search": "A learned potential (OrbMol-v2), with a correction for the solvent that we fitted to DFT, searched at random for the complexes, intermediates and saddles, with protons passing directly or by way of the other molecules. It kept only paths on which the named etchant breaks the named bond, though a water may bind the centre too, and which leave the cluster's other bonds whole. So an attack by another of the molecules, on another bond or on a capping group may be faster. Most of that search ran on a quicker network that we taught to copy the potential, which then refined the lowest. All structures are closed shells, so no path by way of radicals, or of the solid's own electrons and holes, was searched.", "structures_and_vibrations": "B3LYP-D4 in PySCF, in a C-PCM continuum of water with SMD's radii (but at least 2 Å for metals), then converged the lowest candidates, followed each saddle downhill to both its ends by relaxations in short steps, and gave the vibrations, by differences of its forces. Its basis is def2-SVP on H to F, and def2-TZVP on heavier atoms without the main groups' f functions, with diffuse functions on N, chalcogens and halogens. Every structure, vibration and energy here is from DFT or beyond. ", "energies": "Final energies are single points by PySCF, in the def2-TZVPD basis with density fitting, in SMD's continuum of water at 25 °C, with SMD18's radii for Br and I and at least 2 Å for each metal. Elements past Kr have def2's scalar-relativistic core potentials, and there is no other relativity, no spin–orbit coupling and no counterpoise correction. The second continuum is C-PCM, with 1.2 times the van der Waals radii (1.32 Å for H, and at least 2.4 Å for metals) and no surface tensions. The values in a vacuum are on the same structures. There most ions with two or more negative charges don't bind their last electrons, which only the basis holds in. CCSD(T) is a composite estimate of its basis limit in a vacuum, with ωB97M-V's solvation energy added: Hartree–Fock in quadruple zeta, MP2's correlation extrapolated from triple and quadruple zeta (both by PySCF), and Psi4's DLPNO-CCSD(T) less its local MP2 in triple zeta, with its normal cut-offs, but for a tight one on pairs and looser ones on triples. The bases are jun-cc-pV(n+d)Z for H, B to F and Al to Cl, cc-pwCVnZ for the d block, and aug-cc-pwCVnZ less its highest diffuse shell for the heavier p block, with core potentials from Cu on. The d block's outer cores and the heavier p block's d shells are correlated, and other cores are frozen. On 14 small reactions of ours, the local approximation was 0.014 eV (0.6% of their mean size) from canonical CCSD(T) on average, and at most 0.04 eV (3%), and bound every complex a little too weakly.", "charges_and_bond_orders": "Charges, Wiberg's bond orders (both in intrinsic atomic orbitals) and frontier levels are ωB97M-V's in SMD. Atoms are numbered by their lines in that point's own structure, and angles are in degrees.", "free_energies": "A free energy adds to each method's energy the zero-point and thermal terms of a rigid rotor and harmonic oscillator, with Grimme's free-rotor entropy for soft modes, at 1 mol/L. Each state is the lowest arrangement that was found for it, with no symmetry number or entropy of conformers, so values are for one bond. Changes of conformer and of hydrogen bonds, the moves of protons away from an intermediate's centre or within the reactants' and products' complexes, and a metal's uptake of water are all taken to be fast.", "barriers_and_rates": "The barrier is the largest rise in free energy along the path, from the separate reactants, their complex, or any intermediate that is reached before that rise's top. B3LYP-D4, with estimated thermal terms, judges which minima off the path are so reached. But where such a minimum seemed deep enough to raise the barrier, and its way in lay within about 30 kJ/mol of that top, ωB97M-V at 25 °C settles it for all methods. Every method's barrier is along the path that is lowest by ωB97M-V, which needn't be its own lowest. Rates are Eyring's, with no tunnelling or recrossing. The continuum is that of pure water at 25 °C at every temperature, which is a rough stand-in for a hot or concentrated bath, and its own entropy is counted in the energy. Bringing molecules together costs a gas's entropy here, so a barrier from the separate reactants probably grows too fast with temperature, by roughly 15 kJ/mol in 100 K, and these rates give no reliable activation energy."}, "known_errors": "These calculations missed their check against measurements, in every method. On 31 measured rates of molecules in water, ωB97M-V's barriers are 13 kJ/mol (17%) off on average, which is over a hundredfold in rate. It orders 49 of 53 clearly different pairs of molecules' rates rightly, but its differences are about as far off as the measured ones are large. Against 19 etch rates of Si, Ge and their compounds, each taken as one site's barrier, it's 27 kJ/mol (30%) off, and orders only 16 of 21 clear pairs rightly, so it doesn't predict selectivities. Its 22 activation energies are 30 kJ/mol (51%) too low on average. No molecule tested an oxidation, fluoride's attack on Si, or any bond of Si or Ge but Si–O, and nothing tested HfO₂, ZrO₂, a low-k film or any III–V compound but AlN. For Si–N bonds, ωB97M-V's barriers are 38 kJ/mol (40%) too low on average against six etch rates of silicon nitride, and they wrongly make it faster than silica in dilute HF. In our own tests, three new searches in place of the one, with an earlier and less thorough way of following them up, moved 102 barriers by 4 kJ/mol (6%) on average, 13 of them by over 10, and by at most 26. Converging and vibrating the structures again in a triple-zeta basis on every atom moved 21 smaller cases' barriers by 1.2 kJ/mol (1.4%) on average, and by at most 4. The forces leave out the grid's response. Adding it, on a finer grid, moved 34 structures' free energies by 0.3 kJ/mol on average (0.4% of a typical barrier), and by at most 3.", "separate_reactants": {"about": "The zero of every level is the cluster alone at 1 mol/L, and the etchant together with its waters at 1 mol/L, each in the continuum. That leaves out the coming together of Cl⁻, H₃O⁺ and HF from a dilute bath, whose free energy is +45 kJ/mol by ωB97M-V at 1 mol/L, from three waters round each.", "cluster": {"centre": "Si2", "centre's_charge": 1.8, "centre's_neighbours": [{"atoms": "Si2–N5", "group": "NH(Si), which leaves", "length_ang": 1.716, "bond_order": 0.78, "charge": -1.21, "hydrogen_bonds_accepted": 0}, {"atoms": "Si2–C1", "group": "CH₃", "length_ang": 1.847, "bond_order": 0.8, "charge": -0.94, "angle_from_the_leaving_atom": 115}, {"atoms": "Si2–O3", "group": "OH", "length_ang": 1.658, "bond_order": 0.73, "charge": -0.91, "hydrogen_bonds_accepted": 0, "angle_from_the_leaving_atom": 102}, {"atoms": "Si2–O4", "group": "OH", "length_ang": 1.66, "bond_order": 0.74, "charge": -0.91, "hydrogen_bonds_accepted": 0, "angle_from_the_leaving_atom": 112}], "highest_filled_eV": -9.726, "lowest_empty_eV": 0.77, "imaginary_modes_counted_as_real_per_cm": ["8i"]}, "etchant_with_its_waters": {"molecules": "Cl⁻ + HF + H₃O⁺ + 2 H₂O", "highest_filled_eV": -9.801, "imaginary_modes_counted_as_real_per_cm": ["38i"]}}, "mechanism": "associative: the centre takes a new group, and the bond breaks afterwards", "lowest_path_found": [{"point": "the reactants' complex", "molecules": "Si₂CH₁₀NO₂⁺ + HF + Cl⁻ + 3 H₂O", "free_energy_at_25_C_kJ_per_mol": {"ωB97M-V": -1.7, "PBE0-D3(BJ)": -3.9, "r²SCAN-D4": -0.1, "LC-ωPBE-D3(BJ)": 0.1, "ωB97M-V in C-PCM": -6.4}, "energy_without_thermal_terms_by_ωB97M-V_kJ_per_mol": -77.2, "centre": "Si2", "centre's_charge": 1.8, "centre's_neighbours": [{"atoms": "Si2–N5", "group": "NH₂(Si), which leaves", "length_ang": 1.852, "bond_order": 0.54, "charge": -0.97, "hydrogen_bonds_accepted": 0}, {"atoms": "Si2–C1", "group": "CH₃", "length_ang": 1.832, "bond_order": 0.85, "charge": -0.93, "angle_from_the_leaving_atom": 108}, {"atoms": "Si2–O3", "group": "OH", "length_ang": 1.626, "bond_order": 0.81, "charge": -0.91, "hydrogen_bonds_accepted": 0, "angle_from_the_leaving_atom": 105}, {"atoms": "Si2–O4", "group": "OH", "length_ang": 1.621, "bond_order": 0.83, "charge": -0.92, "hydrogen_bonds_accepted": 0, "angle_from_the_leaving_atom": 105}]}, {"point": "saddle 1", "what": "Between the two ends of its descents, Si2–F7 forms and H21 moves from F7 to O9.", "unstable_mode_per_cm": "224i", "that_mode_mostly_changes": ["Si2–F7", "O9–H21", "F7–H21"], "free_energy_at_25_C_kJ_per_mol": {"ωB97M-V": 21.4, "PBE0-D3(BJ)": 27.9, "r²SCAN-D4": 24.1, "LC-ωPBE-D3(BJ)": 27.8, "ωB97M-V in C-PCM": 19.0}, "energy_without_thermal_terms_by_ωB97M-V_kJ_per_mol": -54.7, "centre": "Si2", "centre's_charge": 1.78, "centre's_neighbours": [{"atoms": "Si2–N5", "group": "NH₂(Si), which leaves", "length_ang": 1.926, "bond_order": 0.47, "charge": -0.94, "hydrogen_bonds_accepted": 0}, {"atoms": "Si2–C1", "group": "CH₃", "length_ang": 1.845, "bond_order": 0.83, "charge": -0.92, "angle_from_the_leaving_atom": 97}, {"atoms": "Si2–O3", "group": "OH", "length_ang": 1.63, "bond_order": 0.79, "charge": -0.92, "hydrogen_bonds_accepted": 0, "angle_from_the_leaving_atom": 96}, {"atoms": "Si2–O4", "group": "OH", "length_ang": 1.635, "bond_order": 0.78, "charge": -0.9, "hydrogen_bonds_accepted": 0, "angle_from_the_leaving_atom": 91}, {"atoms": "Si2–F7", "group": "F", "length_ang": 2.278, "bond_order": 0.18, "charge": -0.58, "hydrogen_bonds_accepted": 1, "angle_from_the_leaving_atom": 176}], "other_changing_bonds": [{"atoms": "F7–H21", "length_ang": 1.146, "bond_order": 0.4}, {"atoms": "O9–H21", "length_ang": 1.202, "bond_order": 0.42}]}, {"point": "intermediate 1", "what": "an adduct", "molecules": "Si₂CH₁₀NO₂F + Cl⁻ + H₃O⁺ + 2 H₂O", "free_energy_at_25_C_kJ_per_mol": {"ωB97M-V": -12.1, "PBE0-D3(BJ)": -7.6, "r²SCAN-D4": -10.4, "LC-ωPBE-D3(BJ)": -7.1, "ωB97M-V in C-PCM": -13.0}, "energy_without_thermal_terms_by_ωB97M-V_kJ_per_mol": -100.5, "centre": "Si2", "centre's_charge": 1.81, "centre's_neighbours": [{"atoms": "Si2–N5", "group": "NH₂(Si), which leaves", "length_ang": 2.116, "bond_order": 0.35, "charge": -0.95, "hydrogen_bonds_accepted": 0}, {"atoms": "Si2–C1", "group": "CH₃", "length_ang": 1.865, "bond_order": 0.79, "charge": -0.92, "angle_from_the_leaving_atom": 88}, {"atoms": "Si2–O3", "group": "OH", "length_ang": 1.689, "bond_order": 0.67, "charge": -0.86, "hydrogen_bonds_accepted": 1, "angle_from_the_leaving_atom": 83}, {"atoms": "Si2–O4", "group": "OH", "length_ang": 1.672, "bond_order": 0.72, "charge": -0.88, "hydrogen_bonds_accepted": 1, "angle_from_the_leaving_atom": 89}, {"atoms": "Si2–F7", "group": "F", "length_ang": 1.702, "bond_order": 0.51, "charge": -0.65, "hydrogen_bonds_accepted": 0, "angle_from_the_leaving_atom": 175}]}, {"point": "saddle 2", "what": "Between the two ends of its descents, Si2–N5 breaks.", "unstable_mode_per_cm": "106i", "that_mode_mostly_changes": ["Si2–N5"], "free_energy_at_25_C_kJ_per_mol": {"ωB97M-V": -12.4, "PBE0-D3(BJ)": -5.5, "r²SCAN-D4": -9.7, "LC-ωPBE-D3(BJ)": -3.1, "ωB97M-V in C-PCM": -14.1}, "energy_without_thermal_terms_by_ωB97M-V_kJ_per_mol": -95.0, "note": "By ωB97M-V, with the thermal terms, it lies under a neighbouring minimum, and so is no barrier from that side.", "centre": "Si2", "centre's_charge": 1.84, "centre's_neighbours": [{"atoms": "Si2–N5", "group": "NH₂(Si), which leaves", "length_ang": 2.494, "bond_order": 0.19, "charge": -0.99, "hydrogen_bonds_accepted": 0}, {"atoms": "Si2–C1", "group": "CH₃", "length_ang": 1.852, "bond_order": 0.81, "charge": -0.92, "angle_from_the_leaving_atom": 82}, {"atoms": "Si2–O3", "group": "OH", "length_ang": 1.67, "bond_order": 0.7, "charge": -0.87, "hydrogen_bonds_accepted": 1, "angle_from_the_leaving_atom": 80}, {"atoms": "Si2–O4", "group": "OH", "length_ang": 1.65, "bond_order": 0.75, "charge": -0.88, "hydrogen_bonds_accepted": 1, "angle_from_the_leaving_atom": 84}, {"atoms": "Si2–F7", "group": "F", "length_ang": 1.663, "bond_order": 0.56, "charge": -0.62, "hydrogen_bonds_accepted": 0, "angle_from_the_leaving_atom": 176}]}, {"point": "the products' complex", "molecules": "SiCH₅O₂F + SiH₆N⁺ + Cl⁻ + 3 H₂O", "free_energy_at_25_C_kJ_per_mol": {"ωB97M-V": -79.8, "PBE0-D3(BJ)": -76.8, "r²SCAN-D4": -76.3, "LC-ωPBE-D3(BJ)": -73.3, "ωB97M-V in C-PCM": -88.2}, "energy_without_thermal_terms_by_ωB97M-V_kJ_per_mol": -150.3, "centre": "Si2", "centre's_charge": 1.89, "centre's_neighbours": [{"atoms": "Si2–N5", "group": "NH₃(Si), which leaves", "length_ang": 4.279, "bond_order": 0, "charge": -0.8, "hydrogen_bonds_accepted": 0}, {"atoms": "Si2–C1", "group": "CH₃", "length_ang": 1.832, "bond_order": 0.83, "charge": -0.94}, {"atoms": "Si2–O3", "group": "OH", "length_ang": 1.632, "bond_order": 0.78, "charge": -0.91, "hydrogen_bonds_accepted": 1}, {"atoms": "Si2–O4", "group": "OH", "length_ang": 1.639, "bond_order": 0.76, "charge": -0.9, "hydrogen_bonds_accepted": 1}, {"atoms": "Si2–F7", "group": "F", "length_ang": 1.628, "bond_order": 0.61, "charge": -0.59, "hydrogen_bonds_accepted": 0}]}], "barrier": {"at_25_C_kJ_per_mol": {"ωB97M-V": 23.2, "PBE0-D3(BJ)": 31.8, "r²SCAN-D4": 24.2, "LC-ωPBE-D3(BJ)": 27.8, "ωB97M-V in C-PCM": 25.4}, "range_over_the_methods_kJ_per_mol": 8.6, "that_range_as_percent_of_ωB97M-V's_barrier": 37, "by_ωB97M-V_it_runs": "from the reactants' complex to saddle 1", "its_parts_by_ωB97M-V_kJ_per_mol": {"energy_in_a_vacuum": 56.5, "the_continuum": -34.0, "zero_point_energy": -1.7, "thermal_enthalpy": -2.3, "minus_T_times_entropy": 4.7}, "the_same_rise_by_the_structures'_B3LYP-D4_kJ_per_mol": 39.6}, "rates": [{"celsius": 25, "barrier_by_ωB97M-V_kJ_per_mol": 23.2, "log10_of_the_rate_per_second_with_1_mol_per_L_of_etchant_with_its_parts_together": {"ωB97M-V": 8.7, "PBE0-D3(BJ)": 7.2, "r²SCAN-D4": 8.6, "LC-ωPBE-D3(BJ)": 7.9, "ωB97M-V in C-PCM": 8.3}}, {"celsius": 80, "barrier_by_ωB97M-V_kJ_per_mol": 32.6, "log10_of_the_rate_per_second_with_1_mol_per_L_of_etchant_with_its_parts_together": {"ωB97M-V": 8.0, "PBE0-D3(BJ)": 7.1, "r²SCAN-D4": 7.7, "LC-ωPBE-D3(BJ)": 7.1, "ωB97M-V in C-PCM": 8.4}}], "another_path": {"mechanism": "direct: no adduct of the new group was found to lie on the path", "points": ["the reactants' complex", {"point": "saddle 3", "what": "Between the two ends of its descents, Si2–F7 forms, Si2–N5 breaks, H21 moves from F7 to O9 and H24 moves from O9 to O11.", "unstable_mode_per_cm": "250i", "that_mode_mostly_changes": ["O9–H21", "F7–H21", "Si2–F7"], "free_energy_at_25_C_kJ_per_mol": {"ωB97M-V": 21.8, "PBE0-D3(BJ)": 29.7, "r²SCAN-D4": 25.6, "LC-ωPBE-D3(BJ)": 26.6, "ωB97M-V in C-PCM": 25.0}, "energy_without_thermal_terms_by_ωB97M-V_kJ_per_mol": -52.3, "centre": "Si2", "centre's_charge": 1.76, "centre's_neighbours": [{"atoms": "Si2–N5", "group": "NH₂(Si), which leaves", "length_ang": 1.952, "bond_order": 0.46, "charge": -0.94, "hydrogen_bonds_accepted": 0}, {"atoms": "Si2–C1", "group": "CH₃", "length_ang": 1.846, "bond_order": 0.85, "charge": -0.91, "angle_from_the_leaving_atom": 99}, {"atoms": "Si2–O3", "group": "OH", "length_ang": 1.636, "bond_order": 0.78, "charge": -0.92, "hydrogen_bonds_accepted": 0, "angle_from_the_leaving_atom": 96}, {"atoms": "Si2–O4", "group": "OH", "length_ang": 1.644, "bond_order": 0.78, "charge": -0.91, "hydrogen_bonds_accepted": 0, "angle_from_the_leaving_atom": 95}, {"atoms": "Si2–F7", "group": "F", "length_ang": 2.177, "bond_order": 0.21, "charge": -0.56, "hydrogen_bonds_accepted": 1, "angle_from_the_leaving_atom": 178}], "other_changing_bonds": [{"atoms": "F7–H21", "length_ang": 1.142, "bond_order": 0.4}, {"atoms": "O9–H21", "length_ang": 1.207, "bond_order": 0.42}]}, "the products' complex"], "barrier_at_25_C_kJ_per_mol": {"ωB97M-V": 23.5, "PBE0-D3(BJ)": 33.6, "r²SCAN-D4": 25.7, "LC-ωPBE-D3(BJ)": 26.6, "ωB97M-V in C-PCM": 31.5}}, "net_reaction": {"about": "That bond's reaction with the neutral reagent, between separate molecules in the continuum with no explicit water, each at 1 mol/L but for water, which is pure. Against eight measured equilibria, ωB97M-V's net reactions are 28 kJ/mol (109%) too favourable for the four in which HF replaces a borate's OH, and 6 (47%) off on average for the rest. Against the NBS tables (Wagman et al., J. Phys. Chem. Ref. Data 11, Suppl. 2, 1982), ωB97M-V in SMD hydrates a lone HF 14 kJ/mol (43%) too weakly, and a water 4 kJ/mol (16%) too strongly, which by itself makes the side with HF too high.", "smiles": "C[Si](O)(O)N[SiH3] + F >> C[Si](O)(O)F + N[SiH3]", "free_energy_at_25_C_kJ_per_mol": {"ωB97M-V": -77.1, "PBE0-D3(BJ)": -72.8, "r²SCAN-D4": -81.3, "LC-ωPBE-D3(BJ)": -72.3, "CCSD(T)": -75.5, "ωB97M-V in C-PCM": -78.0}, "energy_without_thermal_terms_by_ωB97M-V_kJ_per_mol": -72.3}, "starts_in_the_search": 10303, "series": ["Si(OH)₂R–NHSiH₃, in which what changes is the group R on the centre", "Si(CH₃)(OH)₂–NHSiH₃ with each etchant"], "structures_ang": {"the separate cluster": ["C -0.008 -0.549 2.143", "Si 0.574 -0.243 0.418", "O 1.085 1.316 0.178", "O 1.817 -1.319 0.195", "N -0.629 -0.401 -0.797", "Si -1.190 0.758 -1.954", "H 0.818 -0.447 2.865", "H -0.801 0.164 2.418", "H -0.417 -1.569 2.237", "H 1.729 1.692 0.794", "H 2.208 -1.370 -0.691", "H -1.064 -1.321 -0.870", "H -2.268 0.112 -2.743", "H -0.120 1.199 -2.888", "H -1.734 1.979 -1.305"], "the reactants' complex": ["C 1.610 -2.498 -1.255", "Si 0.306 -1.299 -0.790", "O -0.976 -2.042 -0.121", "O -0.037 -0.294 -2.015", "N 0.975 -0.220 0.559", "Si 2.030 -0.934 1.867", "F 1.725 2.299 -0.554", "Cl -3.506 -0.367 0.416", "O -0.547 2.919 -0.103", "O -2.110 1.390 -1.748", "O -1.173 1.108 1.839", "H 2.533 -1.975 -1.550", "H 1.844 -3.182 -0.424", "H 1.268 -3.105 -2.109", "H -1.814 -1.543 0.066", "H -0.801 0.341 -1.974", "H 1.466 0.588 0.122", "H 3.328 -1.242 1.241", "H 1.334 -2.144 2.342", "H 2.140 0.098 2.915", "H -1.124 2.508 -0.794", "H -1.233 1.174 2.804", "H -0.779 2.409 0.712", "H 0.741 2.591 -0.379", "H -2.652 1.630 -2.516", "H -2.704 0.893 -1.132", "H -2.002 0.664 1.535", "H 0.159 0.234 1.046"], "saddle 1": ["C 2.682 1.391 1.061", "Si 1.254 0.454 0.364", "O 0.740 -0.842 1.210", "O 0.268 1.086 -0.777", "N 2.239 -0.534 -0.964", "Si 1.243 -1.304 -2.281", "F 0.016 1.693 1.821", "Cl -2.719 2.094 -0.870", "O -2.245 1.082 1.965", "O -2.916 -1.037 -1.185", "O -1.899 -1.452 1.269", "H 3.487 0.684 1.320", "H 2.417 1.969 1.954", "H 3.078 2.080 0.297", "H -0.218 -1.091 1.246", "H -0.612 1.493 -0.616", "H 2.794 -1.252 -0.478", "H 0.997 -0.273 -3.302", "H 0.007 -1.817 -1.665", "H 2.061 -2.409 -2.825", "H -1.087 1.402 1.933", "H -2.874 -0.051 -1.184", "H -2.593 1.445 1.104", "H -2.228 0.090 1.830", "H -2.300 -1.311 -1.882", "H 2.942 0.082 -1.395", "H -2.246 -2.247 1.701", "H -2.287 -1.424 0.351"], "intermediate 1": ["C 2.839 0.644 0.992", "Si 1.088 0.007 0.905", "O -0.226 1.028 1.197", "O 0.784 -1.504 0.257", "N 0.958 0.820 -1.044", "Si 0.538 2.555 -1.192", "F 1.035 -0.627 2.484", "Cl -0.432 -1.719 -2.659", "O -2.714 0.648 0.157", "O -1.323 -2.858 1.288", "O -2.612 -1.760 -0.618", "H 3.446 0.207 0.182", "H 3.315 0.398 1.951", "H 2.868 1.738 0.865", "H -0.470 1.074 2.134", "H 0.550 -1.597 -0.692", "H 0.296 0.254 -1.603", "H 1.021 3.037 -2.509", "H 1.211 3.312 -0.119", "H -0.930 2.684 -1.125", "H -2.851 1.270 -0.575", "H -1.220 -3.819 1.211", "H -2.165 -2.264 0.168", "H -1.802 0.836 0.496", "H -0.450 -2.467 1.025", "H 1.865 0.638 -1.487", "H -1.929 -1.772 -1.366", "H -2.690 -0.763 -0.322"], "saddle 2": ["C 2.817 0.613 1.012", "Si 1.096 -0.067 1.088", "O -0.188 0.984 1.282", "O 0.740 -1.485 0.321", "N 0.969 0.910 -1.203", "Si 0.529 2.609 -1.275", "F 1.077 -0.711 2.621", "Cl -0.376 -1.812 -2.609", "O -2.649 0.635 0.137", "O -1.388 -2.900 1.298", "O -2.611 -1.774 -0.641", "H 3.383 0.148 0.191", "H 3.349 0.417 1.955", "H 2.805 1.700 0.840", "H -0.459 1.112 2.206", "H 0.516 -1.523 -0.636", "H 0.339 0.310 -1.753", "H 0.908 3.221 -2.577", "H 1.234 3.346 -0.201", "H -0.936 2.719 -1.111", "H -2.758 1.262 -0.596", "H -1.284 -3.861 1.220", "H -2.200 -2.291 0.152", "H -1.745 0.808 0.501", "H -0.510 -2.512 1.060", "H 1.908 0.726 -1.567", "H -1.908 -1.809 -1.372", "H -2.661 -0.776 -0.344"], "the products' complex": ["C -0.926 1.164 -2.929", "Si -0.103 -0.356 -2.323", "O -1.117 -1.242 -1.401", "O 1.291 0.025 -1.550", "N 0.376 0.570 1.827", "Si 0.515 0.936 3.598", "F 0.319 -1.284 -3.592", "Cl 2.327 -1.736 0.755", "O -0.195 -3.357 -0.112", "O -2.198 0.018 0.835", "O 1.333 2.423 -0.106", "H -0.237 1.758 -3.549", "H -1.813 0.914 -3.532", "H -1.248 1.784 -2.077", "H -1.920 -0.454 0.017", "H 1.674 -0.582 -0.864", "H 0.691 1.361 1.213", "H 1.940 1.221 3.853", "H -0.346 2.107 3.849", "H 0.047 -0.269 4.307", "H -0.607 0.344 1.527", "H -0.797 -2.085 -0.959", "H 0.659 -2.979 0.211", "H 0.058 -4.095 -0.688", "H -2.707 -0.633 1.342", "H 0.970 -0.245 1.544", "H 0.648 3.016 -0.453", "H 1.365 1.675 -0.742"], "saddle 3": ["C 2.276 1.213 1.308", "Si 0.733 0.594 0.506", "O 0.264 -0.941 0.821", "O -0.362 1.709 -0.004", "N 1.437 0.214 -1.274", "Si 2.523 -1.228 -1.464", "F -0.136 1.028 2.454", "Cl -1.679 0.464 -2.526", "O -2.473 0.794 2.419", "O -1.240 -2.263 -0.987", "O -3.428 -0.014 0.122", "H 2.107 2.226 1.702", "H 3.125 1.252 0.609", "H 2.553 0.564 2.153", "H -0.284 -1.451 0.165", "H -0.835 1.496 -0.841", "H 1.918 1.062 -1.604", "H 3.331 -1.014 -2.682", "H 1.649 -2.407 -1.595", "H 3.374 -1.296 -0.262", "H -1.273 0.924 2.428", "H -1.424 -1.530 -1.616", "H -2.892 1.650 2.612", "H -2.808 0.504 1.508", "H -0.688 -2.886 -1.485", "H 0.622 0.126 -1.911", "H -2.913 0.191 -0.691", "H -3.480 -0.983 0.138"]}, "run_times": ["search by a learned potential (OrbMol-v2) plus a model of solvation (28 atoms): 806 s on 32 vCPUs (AMD EPYC).", "convergence of saddles, with the descents to their ends, by B3LYP-D4 in C-PCM water, in PySCF, 3 runs (28 atoms): 623 to 958 s each on 8 vCPUs (AMD EPYC, Intel Xeon).", "relaxation of the lowest candidates by B3LYP-D4 in C-PCM water, in PySCF, 3 runs (28 atoms): 382 to 498 s each on 8 vCPUs (AMD EPYC).", "vibrations by B3LYP-D4 in C-PCM water, in PySCF, 7 runs (15 to 28 atoms): 146 to 1,365 s each on 16 vCPUs (AMD EPYC, Intel Xeon).", "search by a learned potential (OrbMol-v2) plus a model of solvation, 2 runs (13 to 15 atoms): 196 to 255 s each on 16 vCPUs (AMD EPYC, Intel Xeon).", "relaxation of the lowest candidates by B3LYP-D4 in C-PCM water, in PySCF, 5 runs (2 to 15 atoms): 12 to 258 s each on 4 vCPUs (AMD EPYC).", "vibrations by B3LYP-D4 in C-PCM water, in PySCF, 4 runs (2 to 13 atoms): 7 to 166 s each on 4 vCPUs (AMD EPYC, Intel Xeon).", "search by a learned potential (OrbMol-v2) plus a model of solvation, 3 runs (2 to 10 atoms): 11 to 195 s each on 4 vCPUs (AMD EPYC).", "def2-TZVPD single points in PySCF, in four functionals in SMD water, and in ωB97M-V also in C-PCM and a vacuum, 11 runs (2 to 28 atoms): 11 to 1,473 s each on 4 vCPUs (AMD EPYC)."]}